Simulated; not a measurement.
{"material": "amorphous SiO₂/largely crystalline HfO₂ with an oxide layer of 75% Ta and 25% Pr", "family": "dipole layers between amorphous silica and largely crystalline hafnia", "design": {"dopant": "Pr", "codopant": "Ta", "share": 75}, "added_cations_1e14_per_cm2": {"Pr": 1.81, "Ta": 5.44}, "method": "Learned potentials made this structure. NEP89 quenched the two films, and PET-MAD relaxed them, and then, with every mass set to 25 u, melted the middle of the stack at 5000 K, held it at 3200 K for 4.5 ps, cooled it to 1400 K in 9 ps and then to 100 K, and relaxed it. r²SCAN in our DFT code at 500 eV (PAW, Γ point, dipole correction) then relaxed it for up to 12 steps, towards 0.12 eV/Å. Atoms tagged 0 stayed where the potentials put them, and those tagged 2 moved as one body. The undoped stacks' and crystalline oxides' values were calculated beforehand in our DFT code, with the same PAW files. A threshold shift is the vacuum step of a blank, which is the same stack with a layer of HfO₂, less this stack's. The learned potential is poor for open 4f shells, so it melted La in place of Pr, and only the DFT relaxation tells the two apart. There Pr is trivalent, with its 4f electrons held in the core, so their levels are left out of the gap.", "check_against_measurements": "This method missed its check: for six elements, differences between mean shifts were 0.32 V off, where 0.25 was allowed and predicting no change gives 0.44. That supports a large change's direction, and not its size. The other quantities are unchecked. No measured shift was compared for Pr.", "limits": "There is no silicon channel, gate metal or fixed charge, and the layer was put at the interface by hand. The potentials have no explicit long-range electrostatics. PET-MAD's energies favour large dipoles more than r²SCAN's do, so it probably exaggerates differences between layers. The slab's free faces can set its gap. The melt's height is fixed by an assumed volume for each oxide, which the added thickness mostly repeats.", "note": "This is one small glass. Its step scatters from glass to glass by 0.6 to 1.2 V, depending on the layer, so only the mean of many is a prediction. A state's shares are as our DFT code divides it among the atoms, and another division would give other shares.", "caution": "Some of these results are doubtful; see the notes after them.", "zero_of_the_shifts": "The blank only adds HfO₂ to HfO₂, which should shift nothing, yet its vacuum step lies 0.26 ± 0.05 V from that of the stack with no layer, for an unknown cause. So the zero of these shifts is unsure by about that much, and those from the blank were mostly more negative than the measured ones. This layer's mean shift is negative from the blank and positive from the stack with no layer, so the calculation doesn't show which way it moves a threshold.", "threshold_shift_of_all_cells_V": {"mean": -0.26, "standard_error": 0.074, "cells": 127, "mean_from_the_stack_with_no_layer": 0.009}, "r2SCAN": {"vacuum_step_hafnia_less_silica_eV": -0.66, "slab_gap_eV": 3.392, "highest_filled_state_shares": {"Si": 0.0, "O": 0.93, "Hf": 0.07, "Ta": 0.0, "Pr": 0.0}, "lowest_empty_state_shares": {"Si": 0.0, "O": 0.4, "Hf": 0.12, "Ta": 0.47, "Pr": 0.01}, "threshold_shift_V": -1.123, "largest_force_left_eV_per_angstrom": 0.824, "dopants": {"Pr": {"effective_coordination_number": 5.98, "oxygen_bond_angstrom": 2.434, "share_of_its_oxygens_on_Si": 0.5, "share_of_its_oxygens_on_Hf": 0.33}, "Ta": {"effective_coordination_number": 5.22, "oxygen_bond_angstrom": 1.956, "share_of_its_oxygens_on_Si": 0.21, "share_of_its_oxygens_on_Hf": 0.64}}, "Si_O_Si_bridges": 44, "oxygens_on_one_Si": 8, "O_O_bonds": 0}, "structure_from_the_learned_potentials": {"cell_angstrom": [10.5, 10.5, 30.0], "elements": "Si Si Si O O Si O Si O O O O O Si O Si O Si O O O Si O O Si O O O O O Si Si Si O Si Si O Si O O O O Si O Si O O O O O Si Si O O O Si Si O O O Si O O Si O O O O O O O O O O Hf O Hf Hf Hf O O Hf O O O O O O Hf Hf O Hf Hf O O Hf Hf O O Hf Hf Hf O O O Hf O Hf O Hf Hf O O O O O Hf O O Hf O O O O O O O O O O Hf O O O O O Hf O O Hf O O O Hf O O O O Ta O Ta Pr O O O Pr O O O O O O O O Ta Ta O Ta O Ta", "tags": "01111111100001010101110111110010001100111110011111000000000100001001011121112222112112211221212212122121211122121112112211112121121122212122222111111111111111111111111111", "positions_angstrom": [[6.223, 4.49, 6.737], [6.014, 4.284, 9.774], [8.405, 2.821, 11.011], [4.765, 2.43, 12.702], [9.105, 6.379, 12.85], [1.934, 4.709, 10.943], [1.195, 4.776, 9.507], [0.161, 6.528, 12.522], [0.745, 5.042, 12.037], [4.187, 0.811, 6.086], [7.568, 8.087, 6.188], [6.368, 3.982, 8.265], [7.666, 4.291, 5.989], [3.653, 7.282, 11.541], [9.73, 7.758, 7.669], [4.617, 1.103, 13.699], [4.166, 2.169, 8.28], [6.86, 9.713, 12.68], [9.373, 4.705, 7.923], [8.608, 2.82, 12.602], [3.021, 0.765, 13.445], [1.545, 0.049, 13.228], [4.89, 8.663, 6.541], [0.925, 6.614, 13.931], [7.558, 6.761, 12.495], [5.542, 5.79, 9.726], [7.593, 6.99, 10.868], [6.891, 9.86, 11.048], [3.679, 10.112, 8.38], [10.27, 10.38, 7.396], [7.417, 0.046, 9.66], [9.988, 9.17, 8.41], [6.169, 7.696, 6.997], [6.127, 0.39, 8.562], [6.213, 7.188, 10.059], [3.976, 2.53, 11.279], [9.416, 6.224, 5.639], [9.2, 7.764, 6.134], [9.738, 3.34, 10.261], [2.469, 3.202, 11.431], [3.119, 5.786, 11.121], [0.419, 7.674, 11.389], [1.331, 8.85, 10.653], [8.571, 9.499, 9.087], [10.389, 3.931, 8.936], [5.15, 7.747, 11.15], [8.028, 1.455, 10.181], [7.245, 3.917, 10.723], [2.829, 8.326, 10.637], [8.37, 5.141, 15.796], [9.216, 4.729, 6.293], [3.746, 9.859, 6.76], [6.428, 7.874, 8.62], [5.076, 3.48, 6.131], [2.205, 9.547, 6.219], [0.645, 10.102, 6.063], [0.906, 2.618, 6.394], [0.977, 9.071, 9.03], [0.717, 1.18, 5.591], [4.732, 3.557, 10.36], [3.995, 2.358, 6.66], [5.842, 6.102, 6.698], [2.51, 2.918, 6.268], [4.596, 0.791, 9.042], [4.154, 1.053, 10.587], [0.59, 2.769, 8.014], [10.373, 3.712, 5.717], [1.271, 10.162, 11.639], [10.183, 8.895, 5.368], [6.627, 5.599, 13.048], [5.436, 10.302, 13.175], [2.785, 1.849, 19.336], [9.713, 4.669, 22.81], [3.536, 6.535, 18.272], [4.526, 4.573, 19.156], [9.253, 2.359, 15.326], [0.964, 0.534, 23.103], [6.213, 8.443, 24.2], [2.709, 3.196, 24.202], [6.213, 9.917, 22.81], [1.344, 8.55, 19.518], [9.673, 1.439, 20.178], [6.212, 1.944, 22.617], [1.066, 0.638, 20.927], [0.869, 6.128, 21.115], [4.461, 1.9, 24.575], [0.963, 1.905, 24.575], [4.454, 0.589, 20.939], [5.934, 1.761, 20.404], [9.713, 3.198, 24.202], [2.714, 9.919, 22.816], [9.968, 5.136, 20.141], [6.21, 3.195, 24.201], [8.804, 5.105, 18.333], [0.963, 7.153, 24.575], [9.716, 8.447, 24.204], [2.655, 10.238, 19.912], [2.713, 1.947, 22.616], [1.963, 10.464, 17.888], [4.463, 0.533, 23.101], [4.46, 5.781, 23.095], [7.614, 9.49, 18.29], [6.216, 7.193, 22.613], [3.736, 8.612, 20.247], [7.959, 1.9, 24.573], [0.519, 9.116, 17.747], [4.602, 6.085, 20.831], [2.411, 3.019, 20.829], [7.964, 7.15, 24.568], [0.962, 5.786, 23.099], [6.462, 6.935, 20.517], [0.959, 4.347, 24.628], [5.627, 2.904, 18.607], [0.35, 3.333, 20.515], [10.076, 9.886, 16.017], [4.461, 4.341, 24.623], [1.763, 5.545, 17.142], [0.664, 5.953, 18.71], [9.719, 1.949, 22.618], [2.714, 8.445, 24.202], [8.714, 2.637, 18.97], [4.596, 3.339, 20.801], [0.409, 4.446, 16.21], [7.878, 0.984, 20.955], [7.961, 4.342, 24.624], [8.074, 5.804, 20.919], [9.715, 9.919, 22.815], [3.855, 8.577, 15.685], [9.5, 10.216, 18.811], [6.212, 4.666, 22.81], [2.576, 6.973, 20.25], [8.483, 7.795, 17.362], [4.464, 7.148, 24.568], [2.712, 7.196, 22.615], [9.724, 7.199, 22.616], [4.146, 1.279, 17.085], [7.962, 5.781, 23.097], [7.235, 8.608, 19.972], [2.71, 4.669, 22.813], [7.963, 0.531, 23.102], [4.465, 9.59, 24.627], [7.961, 9.591, 24.627], [0.965, 9.595, 24.632], [9.267, 3.403, 17.184], [2.677, 4.784, 19.982], [1.562, 9.243, 14.144], [5.451, 1.704, 14.968], [5.826, 8.527, 17.611], [2.382, 7.634, 14.747], [6.222, 5.878, 18.709], [9.032, 0.495, 15.037], [7.025, 3.741, 14.18], [7.56, 0.363, 16.346], [7.126, 3.091, 16.572], [6.398, 0.588, 18.649], [0.631, 3.327, 14.114], [2.103, 2.324, 15.484], [0.455, 2.276, 17.737], [5.956, 6.23, 16.114], [8.046, 0.027, 13.477], [7.137, 8.196, 13.141], [0.286, 0.955, 13.738], [3.052, 3.892, 17.6], [1.301, 7.622, 16.554], [2.318, 2.056, 17.298], [4.645, 7.356, 16.855], [3.417, 7.446, 13.12], [5.977, 1.648, 17.042], [3.177, 6.098, 15.683], [7.646, 6.128, 17.18]]}, "structure_after_r2SCAN": {"cell_angstrom": [10.5, 10.5, 30.0], "elements": "Si Si Si O O Si O Si O O O O O Si O Si O Si O O O Si O O Si O O O O O Si Si Si O Si Si O Si O O O O Si O Si O O O O O Si Si O O O Si Si O O O Si O O Si O O O O O O O O O O Hf O Hf Hf Hf O O Hf O O O O O O Hf Hf O Hf Hf O O Hf Hf O O Hf Hf Hf O O O Hf O Hf O Hf Hf O O O O O Hf O O Hf O O O O O O O O O O Hf O O O O O Hf O O Hf O O O Hf O O O O Ta O Ta Pr O O O Pr O O O O O O O O Ta Ta O Ta O Ta", "tags": "01111111100001010101110111110010001100111110011111000000000100001001011121112222112112211221212212122121211122121112112211112121121122212122222111111111111111111111111111", "positions_angstrom": [[6.223, 4.49, 6.737], [5.949, 4.279, 9.76], [8.361, 2.802, 10.997], [4.755, 2.443, 12.589], [9.034, 6.353, 12.804], [1.894, 4.702, 10.957], [1.182, 4.782, 9.505], [0.077, 6.511, 12.44], [0.67, 5.001, 12.02], [4.187, 0.811, 6.086], [7.568, 8.087, 6.188], [6.368, 3.982, 8.265], [7.666, 4.291, 5.989], [3.647, 7.235, 11.552], [9.73, 7.758, 7.669], [4.521, 1.084, 13.529], [4.166, 2.169, 8.28], [6.71, 9.646, 12.565], [9.373, 4.705, 7.923], [8.626, 2.882, 12.577], [2.93, 0.846, 13.198], [1.521, -0.023, 13.183], [4.89, 8.663, 6.541], [0.891, 6.789, 13.765], [7.492, 6.726, 12.434], [5.499, 5.789, 9.698], [7.586, 6.981, 10.809], [6.759, 9.775, 10.942], [3.679, 10.112, 8.38], [10.27, 10.38, 7.396], [7.396, 0.019, 9.646], [9.988, 9.17, 8.41], [6.169, 7.696, 6.997], [6.127, 0.39, 8.562], [6.19, 7.175, 10.042], [3.899, 2.54, 11.21], [9.416, 6.224, 5.639], [9.2, 7.764, 6.134], [9.687, 3.326, 10.227], [2.379, 3.169, 11.397], [3.105, 5.717, 11.227], [0.333, 7.557, 11.22], [1.321, 8.727, 10.604], [8.571, 9.499, 9.087], [10.389, 3.931, 8.936], [5.13, 7.716, 11.139], [8.01, 1.395, 10.242], [7.142, 3.825, 10.716], [2.799, 8.157, 10.542], [8.298, 5.111, 15.462], [9.216, 4.729, 6.293], [3.746, 9.859, 6.76], [6.428, 7.874, 8.62], [5.076, 3.48, 6.131], [2.205, 9.547, 6.219], [0.645, 10.102, 6.063], [0.906, 2.618, 6.394], [0.977, 9.071, 9.03], [0.717, 1.18, 5.591], [4.613, 3.588, 10.278], [3.995, 2.358, 6.66], [5.842, 6.102, 6.698], [2.51, 2.918, 6.268], [4.596, 0.791, 9.042], [4.111, 1.056, 10.559], [0.59, 2.769, 8.014], [10.373, 3.712, 5.717], [1.298, 9.963, 11.647], [10.183, 8.895, 5.368], [6.498, 5.578, 12.864], [5.276, 10.229, 13.054], [2.497, 1.52, 19.032], [9.334, 4.313, 22.458], [3.191, 6.169, 18.006], [4.191, 4.247, 18.874], [9.112, 2.186, 15.158], [0.585, 0.178, 22.751], [5.834, 8.087, 23.848], [2.33, 2.84, 23.85], [5.834, 9.56, 22.458], [1.026, 8.136, 19.173], [9.39, 1.191, 19.938], [5.834, 1.588, 22.265], [0.71, 0.238, 20.576], [0.444, 5.738, 20.702], [4.082, 1.544, 24.223], [0.584, 1.548, 24.223], [4.104, 0.234, 20.588], [5.586, 1.42, 20.101], [9.334, 2.842, 23.85], [2.335, 9.563, 22.464], [9.518, 4.632, 19.828], [5.831, 2.839, 23.85], [8.24, 5.018, 18.056], [0.584, 6.796, 24.224], [9.337, 8.091, 23.852], [2.311, 9.904, 19.552], [2.334, 1.591, 22.264], [1.639, 10.161, 17.558], [4.084, 0.177, 22.75], [4.082, 5.425, 22.743], [7.408, 9.228, 17.888], [5.837, 6.837, 22.261], [3.426, 8.27, 19.914], [7.58, 1.544, 24.221], [0.116, 8.719, 17.462], [4.266, 5.744, 20.526], [2.118, 2.703, 20.524], [7.585, 6.794, 24.217], [0.583, 5.43, 22.747], [6.09, 6.693, 20.176], [0.58, 3.991, 24.276], [5.439, 2.673, 18.356], [0.138, 2.963, 20.411], [9.875, 9.623, 15.705], [4.082, 3.985, 24.271], [1.542, 5.196, 16.838], [0.182, 5.138, 18.264], [9.34, 1.593, 22.266], [2.335, 8.089, 23.85], [8.712, 2.809, 18.911], [4.279, 3.006, 20.503], [0.231, 4.257, 15.703], [7.539, 0.72, 20.593], [7.582, 3.986, 24.272], [7.63, 5.488, 20.587], [9.336, 9.563, 22.463], [3.806, 8.246, 15.897], [9.194, 10.061, 18.493], [5.833, 4.31, 22.458], [2.268, 6.63, 20.02], [8.706, 7.627, 17.247], [4.085, 6.792, 24.216], [2.333, 6.84, 22.263], [9.344, 6.842, 22.264], [3.974, 1.037, 16.8], [7.583, 5.425, 22.745], [6.803, 8.346, 19.513], [2.331, 4.313, 22.461], [7.584, 0.175, 22.75], [4.086, 9.234, 24.275], [7.582, 9.235, 24.276], [0.586, 9.239, 24.28], [9.132, 3.384, 16.915], [2.349, 4.467, 19.668], [1.761, 9.356, 14.297], [5.345, 1.691, 14.786], [6.213, 7.828, 16.831], [2.368, 7.609, 14.735], [5.729, 5.825, 18.31], [8.882, 0.354, 14.819], [6.805, 3.749, 14.134], [7.362, 0.162, 16.081], [7.093, 2.879, 16.416], [6.141, 0.283, 18.314], [0.321, 3.085, 13.728], [1.819, 2.044, 15.208], [0.23, 2.1, 17.42], [5.758, 5.512, 15.774], [7.872, 0.072, 13.239], [7.073, 8.168, 13.088], [0.12, 0.731, 13.522], [2.826, 3.568, 17.288], [1.153, 7.297, 16.362], [2.053, 1.673, 16.985], [4.565, 6.694, 16.657], [3.439, 7.506, 13.118], [5.803, 1.477, 16.806], [3.127, 5.857, 15.446], [7.495, 6.128, 16.785]]}, "notes_on_the_results": {"known_limit": "Where our DFT code holds a lanthanide's 4f shell in the core, it uses pslibrary's PAW files with an added f projector. That projector was set by agreement with VASP, so a repeat in VASP isn't wholly independent. "}, "run_times": ["melt and quench of 2 cells with the learned potential PET-MAD, 64 runs (170 atoms): 3,091 to 5,997 s each on 4 vCPUs (AMD EPYC, Intel Xeon).", "r²SCAN relaxation in our DFT code, 128 runs (170 atoms): 136 to 836 s each on 16 vCPUs (AMD EPYC, Intel Xeon).", "HSE06 single point in our DFT code, 4 runs (170 atoms): 491 to 578 s each on 16 vCPUs (AMD EPYC)."]}